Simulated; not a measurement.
{"defect": "Zn in place of Hf", "place": "0.9 Å into the amorphous HfO₂ from interface 2, amorphous InGa₃Zn₂O₈ over amorphous HfO₂", "stack": "amorphous HfO₂ on amorphous InGa₃Zn₂O₈", "series": ["Zn on the Hf site of amorphous HfO₂ in a stack of amorphous HfO₂ on amorphous InGa₃Zn₂O₈, by its depth at interface 2, amorphous InGa₃Zn₂O₈ over amorphous HfO₂"], "model": "The clean cell has 260 atoms and is 11.0 × 11.0 Å in the plane. It repeats 14 Å of amorphous InGa₃Zn₂O₈ and 12 Å of amorphous HfO₂, with no vacuum. The periodic stack has 14 Å of amorphous InGa₃Zn₂O₈ and 12 Å of amorphous HfO₂, with two abrupt interfaces and no hydrogen. Both glasses were melted and quenched together, with walls to keep their cations from mixing, on the learned potential NEP89, and then annealed on the learned potential PET-MAD, while a restraint kept the layers from polarising along the normal. This one was chosen from 8 that r²SCAN relaxed, by their energies, gaps, built-in fields and odd coordinations. It was quenched as InGaZnO₄, and Ga then replaced half of the In, evenly in depth and on the sites with fewer neighbours. r²SCAN aged it by keeping whichever of 601 local disturbances lowered it, and relaxed its atoms and its period at a fixed area. The glass rearranged on that replacement, with atoms moving by up to 2.3 Å, so a site may have other neighbours than in the InGaZnO₄ stack. It is one model of many possible local structures.", "method": "Plane-wave PAW DFT in our DFT code, with waves that fade out about a cutoff of 510 eV and end at 561, the one k-point (¼, ¼, ¼) and 0.01 eV of Gaussian smearing. The meta-GGA r²SCAN and the screened hybrid HSE06 each relaxed all the atoms, at a fixed lattice. The learned potential PET-MAD, which knows no charge, relaxed 44 starts near this site and proposed 15 forms. Rough neutral single points, and then the relaxed states' orbitals, suggested which charges could be stable with the Fermi level between about -0.2 and 4.5 eV on HSE06's scale below. No charge past ±4 was tried, nor past ±2 in a cell that differs from the clean one only by an O atom or an added H. r²SCAN relaxed the likeliest forms, and some that were built by rule, with the charge +4, +3, +2, +1, 0, −1 or −2. In each charge that it held, it also relaxed any new form among the lowest two that another learned potential found from those forms and 32 or more distortions. That search had two rounds, whose starts and forms are counted together, repeats included. The second had more and other distortions, and handed up to twice as many forms to r²SCAN. In the end each charge's Gaussian was moved across the layers from the defect's centre, by its fitted dipole over that charge and by 4 Å at most. The dipole was fitted again there, and that correction is the one used unless it gave a lower energy. The forms were then ranked again. HSE06 relaxed the lowest of them and further starts, with the charge +2, +1, 0, −1 or −2. Each charge's lowest state was then solved again, in every functional, with a free spin and a search for lower electronic states. A charge counts only if it stays at the defect. Its periodic images are removed by this study's own solution of Komsa and Pasquarello's model, with a Gaussian charge and a fitted dipole between layers of calculated permittivity, lined up at the far atoms. As a check, HSE06 relaxed each state again in a cell of twice the area, without that search. A layer's band edges are calculated apart, in the same functional on a k-mesh, and lined up by the potential at its inner atoms. They are the bulk material's, and lack a thin layer's confinement, though a monolayer's are those of the lone sheet. A crystal's have r²SCAN's shift from spin–orbit coupling, which nothing else has, and a glass's lie in the tails of its bands. No energy has vibrations or temperature.", "known_errors": "Against 10 measured levels of dangling bonds at Si and SiC under SiO₂, HSE06 was 0.58 eV off on average (28% of the gap). That failed our check, as it did no better between like cases than predicting no change. On Si its +1/0 levels were on average 0.31 eV too low (28%), and its 0/−1 levels 0.13 eV too high (12%). On SiC those of a C adatom over a second-layer C, which may not be the measured centre, were 2.01 eV too high (62%). Against 46 measured levels of main-group defects in bulk crystals, placed in the middle of such stacks' channels, HSE06 gave a value for 43, and was 0.13 eV off on average (7% of the gap). That missed our marks, but beat predicting no change between like cases. Against 24 measured levels of transition metals placed likewise, HSE06 was 0.18 eV off on average (13% of the gap). That passed our check. Against 9 measured levels in insulators, which are less surely assigned, HSE06 gave a value for 7, and was 0.54 eV off on average (8% of the insulator's calculated gap), mostly too low. That missed our marks, but beat predicting no change between like cases. Against 36 measured valence offsets at insulators, HSE06 was 0.73 eV off on average (36% of their size), mostly too low. That missed our marks, but beat predicting no change between like cases. HSE06's isotropic hyperfine couplings were a median of 22% from 9 measured ones. That missed our marks, but beat predicting no change between like cases. A 4×4 k-mesh moved r²SCAN's formation energies of seven defects by up to 0.03 eV (about 1%) in a stack on Si that is 12 Å wide, and a Si vacancy's by 0.18 eV (about 5%) in one of 11 Å. The search for forms had one round unless the method says two, and it can miss a lower one, above all in a glass. After one round, a harder search put some charge over 0.1 eV lower in r²SCAN in 18 of 70 random defects, by 0.55 eV on average (19% of those formation energies) and up to 1.3. After two, a third round did so in 8 of 50 others, by 0.47 eV on average (23% of those formation energies) and up to 1.0. A state with fewer than two unpaired electrons had our DFT code's light search for lower electronic states, and its standard one lowered none of 180 such states. In 139 defects, VASP's r²SCAN levels on the same structures differed by 0.02 eV on average (0.8% of the first layer's HSE06 gap).", "notes": ["In HSE06 these atoms have left their sites in the clean stack, by up to 2.3 Å: in charge +2 and +1, O62. The energies and levels of such a charge include that rearrangement.", "In charge +1 the atoms ended in different forms in HSE06 and r²SCAN, so part of their difference is one of structure.", "In HSE06's charge +2 and 0 the stack's own anions have bonded to each other (O62–O98 and O186–O230), which takes two holes. A level that makes such a bond may be the stack's own, and the search reaches it beside only some defects.", "A cell of twice the area moves HSE06's energy of charge +1 by +0.28 eV, so the values aren't converged to better than that.", "In HSE06's charge +2 the atoms that have moved or rebonded reach nearly or right across the cell, so that form may need its own periodic images. ", "The defect may have further levels in its own layer's wider gap, since a charge whose orbital lies in the bands of amorphous InGa₃Zn₂O₈ can't be kept on it here.", "A level within about 1 eV of an edge of amorphous HfO₂ may be that of a carrier which the glass traps by itself, beside the defect.", "In HSE06 the valence band of amorphous HfO₂ reaches into the gap of amorphous InGa₃Zn₂O₈, to 0.07 eV, so a level or a Fermi level under that lies in that band."], "conventions": "Edges, levels and orbitals count from each functional's own valence edge of amorphous InGa₃Zn₂O₈, where that layer comes nearest to the defect. A formation energy has the Fermi level there, and exchanges atoms with hcp Zn and hcp Hf. A solid element has its r²SCAN structure, a dense k-mesh, and no spin unless it's Cr, Mn, Fe, Co or Ni. A hybrid's energy for a metal is a doubtful zero, as the program often warned there of an unstable state, and its search lowered Co and Ni by 0.1 to 0.3 eV an atom. Atoms keep their numbers in the clean stack. The near atoms' places count from the defect's centre, with z across the layers. Each is at its periodic image nearest that, so a bond may cross the cell's edge. An IAO charge is an atom's charge in our DFT code's intrinsic atomic orbitals. A distortion includes any shift of whole layers against each other, which so small a cell can exaggerate.", "the_site_in_the_clean_stack_in_HSE06": {"atoms": [{"atom": "Hf169", "bonds_angstrom": ["O 1.991", "O 2.019", "O 2.087", "O 2.107", "O 2.166", "O 2.169"], "iao_charge": 1.53}]}, "band_edges_eV": {"HSE06": {"amorphous InGa₃Zn₂O₈": {"valence": 0.0, "conduction": 2.86}, "amorphous HfO₂": {"valence": 0.07, "conduction": 5.63}}, "HISS": {"amorphous InGa₃Zn₂O₈": {"valence": 0.0, "conduction": 3.81}, "amorphous HfO₂": {"valence": 0.14, "conduction": 6.49}}, "TASK": {"amorphous InGa₃Zn₂O₈": {"valence": 0.0, "conduction": 2.71}, "amorphous HfO₂": {"valence": -0.08, "conduction": 5.23}}, "r²SCAN": {"amorphous InGa₃Zn₂O₈": {"valence": 0.0, "conduction": 1.71}, "amorphous HfO₂": {"valence": -0.07, "conduction": 4.38}}}, "lowest held charges as the Fermi level rises through the gap of amorphous InGa₃Zn₂O₈": {"HSE06": ["+2", "0", "−2"], "HISS": ["+2", "0", "−2"], "TASK": ["0", "−2"], "r²SCAN": ["0", "−2"]}, "charge_transition_levels": [{"charges": "+2/+1", "eV": {"HSE06": 0.97, "HISS": 1.52, "TASK": -0.43, "r²SCAN": -0.06}, "against amorphous InGa₃Zn₂O₈": {"in the gap": ["HSE06", "HISS"], "under the valence edge": ["TASK", "r²SCAN"]}, "in_HSE06": {"both_charges_can_be_the_lowest": false, "mass_weighted_distortion_angstrom_root_u": 13.5, "note": "The two charges differ in their bonds, so the distortion and any relaxation energy include that rebonding, which may have a barrier.", "from the edges of amorphous InGa₃Zn₂O₈, eV": {"over_valence": 0.97, "under_conduction": 1.89}, "from the edges of amorphous HfO₂, eV": {"over_valence": 0.9, "under_conduction": 4.65}, "at the fixed atoms of charge +1": {"vertical_level_eV": -0.12}}}, {"charges": "+2/0", "eV": {"HSE06": 0.54, "HISS": 1.02, "TASK": -0.47, "r²SCAN": -0.41}, "against amorphous InGa₃Zn₂O₈": {"in the gap": ["HSE06", "HISS"], "under the valence edge": ["TASK", "r²SCAN"]}, "in_HSE06": {"both_charges_can_be_the_lowest": true, "mass_weighted_distortion_angstrom_root_u": 21.1, "note": "The two charges differ in their bonds, so the distortion and any relaxation energy include that rebonding, which may have a barrier.", "from the edges of amorphous InGa₃Zn₂O₈, eV": {"over_valence": 0.54, "under_conduction": 2.32}, "from the edges of amorphous HfO₂, eV": {"over_valence": 0.47, "under_conduction": 5.09}}}, {"charges": "+1/0", "eV": {"HSE06": 0.1, "HISS": 0.52, "TASK": -0.5, "r²SCAN": -0.76}, "against amorphous InGa₃Zn₂O₈": {"in the gap": ["HSE06", "HISS"], "under the valence edge": ["TASK", "r²SCAN"]}, "in_HSE06": {"both_charges_can_be_the_lowest": false, "mass_weighted_distortion_angstrom_root_u": 26.2, "note": "The two charges differ in their bonds, so the distortion and any relaxation energy include that rebonding, which may have a barrier.", "from the edges of amorphous InGa₃Zn₂O₈, eV": {"over_valence": 0.1, "under_conduction": 2.76}, "from the edges of amorphous HfO₂, eV": {"over_valence": 0.03, "under_conduction": 5.52}, "at the fixed atoms of charge +1": {"vertical_level_eV": 3.01, "relaxation_energy_eV": 2.91}, "eV in a cell of twice the area": -0.12}}, {"charges": "0/−1", "eV": {"HSE06": 2.06, "HISS": 2.71, "TASK": 0.71, "r²SCAN": 0.78}, "against amorphous InGa₃Zn₂O₈": {"in the gap": ["HSE06", "HISS", "TASK", "r²SCAN"]}, "in_HSE06": {"both_charges_can_be_the_lowest": false, "mass_weighted_distortion_angstrom_root_u": 8.1, "note": "The two charges differ in their bonds, so the distortion and any relaxation energy include that rebonding, which may have a barrier.", "from the edges of amorphous InGa₃Zn₂O₈, eV": {"over_valence": 2.06, "under_conduction": 0.8}, "from the edges of amorphous HfO₂, eV": {"over_valence": 1.99, "under_conduction": 3.57}, "eV in a cell of twice the area": 1.96}}, {"charges": "0/−2", "eV": {"HSE06": 1.7, "HISS": 2.26, "TASK": 0.63, "r²SCAN": 0.72}, "against amorphous InGa₃Zn₂O₈": {"in the gap": ["HSE06", "HISS", "TASK", "r²SCAN"]}, "in_HSE06": {"both_charges_can_be_the_lowest": true, "mass_weighted_distortion_angstrom_root_u": 10.4, "note": "The two charges differ in their bonds, so the distortion and any relaxation energy include that rebonding, which may have a barrier.", "from the edges of amorphous InGa₃Zn₂O₈, eV": {"over_valence": 1.7, "under_conduction": 1.16}, "from the edges of amorphous HfO₂, eV": {"over_valence": 1.63, "under_conduction": 3.92}, "eV in a cell of twice the area": 1.62}}, {"charges": "−1/−2", "eV": {"HSE06": 1.34, "HISS": 1.82, "TASK": 0.54, "r²SCAN": 0.66}, "against amorphous InGa₃Zn₂O₈": {"in the gap": ["HSE06", "HISS", "TASK", "r²SCAN"]}, "in_HSE06": {"both_charges_can_be_the_lowest": false, "note": "The two charges differ in their bonds, so the distortion and any relaxation energy include that rebonding, which may have a barrier.", "from the edges of amorphous InGa₃Zn₂O₈, eV": {"over_valence": 1.34, "under_conduction": 1.52}, "from the edges of amorphous HfO₂, eV": {"over_valence": 1.27, "under_conduction": 4.28}, "at the fixed atoms of charge −1": {"vertical_level_eV": 2.82, "relaxation_energy_eV": 1.48}, "at the fixed atoms of charge −2": {"vertical_level_eV": 0.31, "relaxation_energy_eV": 1.04}, "eV in a cell of twice the area": 1.27}}], "U = E(q+1) + E(q−1) − 2E(q), in eV, by q": {"+1": {"HISS": -1.0, "TASK": -0.07, "r²SCAN": -0.7}, "0": {"HSE06": 1.95, "HISS": 2.18, "TASK": 1.22, "r²SCAN": 1.54}, "−1": {"HSE06": -0.71, "HISS": -0.89, "TASK": -0.17, "r²SCAN": -0.12}}, "charge_states": [{"charge": "+2", "formation_energy_eV": {"HSE06": 7.3, "HISS": 6.78, "r²SCAN": 9.43}, "in_HSE06": {"net_spin_moment_mu_B": 0, "atoms": [{"atom": "Zn261", "bonds_angstrom": {"O244": 1.862, "O86": 1.984, "O94": 2.013, "O62": 2.041}, "bond_angles_degrees": [86.6, 88.7, 95.0, 102.0, 114.6, 152.8], "iao_charge": 1.52}, {"atom": "Ga14", "bonds_angstrom": {"O188": 1.838, "O185": 1.845, "O236": 1.926, "O121": 2.065, "O124": 2.114}, "iao_charge": 1.09, "iao_charge_in_the_clean_stack": 1.1}, {"atom": "O115", "bonds_angstrom": {"Ga4": 1.837, "Ga30": 1.89, "In34": 2.122}, "bond_angles_degrees": [114.3, 114.7, 128.0], "iao_charge": -0.8, "iao_charge_in_the_clean_stack": -0.78}, {"atom": "Ga31", "bonds_angstrom": {"O207": 1.833, "O75": 1.871, "O233": 1.878, "O238": 1.89}, "bond_angles_degrees": [87.8, 92.0, 107.9, 115.7, 118.6, 137.0], "iao_charge": 1.08, "iao_charge_in_the_clean_stack": 1.08}, {"atom": "O62", "bonds_angstrom": {"O98": 1.458, "Zn261": 2.041, "In38": 2.142}, "bond_angles_degrees": [102.4, 106.5, 137.9], "iao_charge": -0.6, "iao_charge_in_the_clean_stack": -0.78}, {"atom": "Ga35", "bonds_angstrom": {"O238": 1.846, "O234": 1.853, "O103": 1.904, "O134": 1.928}, "bond_angles_degrees": [87.1, 98.8, 105.7, 106.3, 121.3, 127.4], "iao_charge": 1.04, "iao_charge_in_the_clean_stack": 1.01}, {"atom": "In38", "bonds_angstrom": {"O203": 2.085, "O228": 2.123, "O62": 2.142, "O134": 2.2, "O123": 2.209, "O133": 2.302}, "iao_charge": 1.22, "iao_charge_in_the_clean_stack": 1.2}, {"atom": "O98", "bonds_angstrom": {"O62": 1.458, "Hf148": 2.231}, "bond_angles_degrees": [110.3], "iao_charge": -0.61, "iao_charge_in_the_clean_stack": -0.99}], "new_bonds_angstrom": {"Ga14–O121": 2.06, "Ga31–O238": 1.89, "Zn49–O215": 2.18, "Zn52–O124": 2.09, "Zn52–O220": 2.09, "O62–O98": 1.46, "O62–Zn261": 2.04, "O86–Zn261": 1.98, "O94–Zn261": 2.01, "O186–O230": 1.45, "O244–Zn261": 1.86}, "broken_bonds_angstrom": {"Ga14–O115": 2.94, "Ga31–O62": 4.06, "Ga35–O62": 3.35, "In38–O98": 2.84, "Ga40–O123": 2.96, "Zn44–O230": 2.69, "Zn46–O238": 3.99, "Zn49–O98": 2.57, "Zn52–O96": 2.87}, "largest_move_of_a_host_atom_angstrom": {"within 5 Å": 2.22, "beyond": 0.88}, "included_correction_for_periodic_images_eV": 0.21, "near_atoms_angstrom": {"Zn261": [0.06, -0.11, -0.04], "O244": [-0.06, 1.36, -1.17], "O86": [-1.46, -1.24, -0.65], "O62": [0.21, -0.98, 1.8], "O94": [1.32, -1.55], "O238": [-0.7, 2.1, 1.5], "O98": [0.38, -2.41, 1.57], "Hf148": [-0.31, -2.96, -0.48], "O186": [2.1, 1.56, 1.71], "O208": [0.91, -0.37, -3.13], "Hf149": [-0.5, 3.21, -0.61], "O189": [2.76, 1.25, -1.56], "Zn53": [2.57, -2.16, 0.76], "Ga31": [-2.58, 1.94, 1.39], "Hf141": [2.78, -0.84, -2.06], "Hf157": [-2.83, -0.76, -2.04], "Ga35": [0.24, 2.12, 3.09], "O207": [-2.62, 2.74, -0.26], "In38": [-0.85, -0.94, 3.66], "O134": [0.81, 0.48, 3.94], "O133": [-2.48, -2.08, 2.5], "O233": [-3.87, 0.6, 1.67], "O203": [-2.45, 0.4, 3.79], "O228": [-0.19, -2.84, 4.34], "O75": [-3.32, 2.85, 2.84], "O234": [-0.94, 2.71, 4.39], "O103": [1.44, 3.46, 3.7], "O123": [-1.25, -0.99, 5.83], "O236": [1.35, 3.61, 6.58], "O124": [3.7, 4.38, 5.89], "Ga14": [2.78, 4.11, 7.78], "O121": [1.64, 2.95, 9.05], "Ga4": [-4.83, -4.08, 7.66], "O185": [4.09, 3.11, 8.6], "O188": [2.06, -5.29, 8.31], "In34": [3.39, -3.99, 9.51], "O115": [4.96, -5.09, 8.6], "Ga30": [-5.43, 4.17, 9.04]}}, "higher_forms_without_the_electronic_search": {"r²SCAN": [{"eV_higher": 0.37, "net_spin_moment_mu_B": 0, "new_bonds_angstrom": {"Ga14–O121": 2.07, "Ga31–O238": 1.89, "Ga36–O102": 2.2, "Zn49–O215": 2.2, "O62–O98": 1.39, "O62–Zn261": 2.12, "O86–Zn261": 2.09, "O94–Zn261": 2.04, "O186–Zn261": 1.96, "O244–Zn261": 1.89}, "broken_bonds_angstrom": {"Ga14–O115": 3.0, "Ga31–O62": 4.11, "Ga35–O62": 3.58, "In38–O98": 2.94, "Ga40–O123": 3.07, "Zn46–O238": 3.85, "Zn49–O98": 2.45}}]}}, {"charge": "+1", "formation_energy_eV": {"HSE06": 8.27, "HISS": 8.3, "r²SCAN": 9.38}, "in_HSE06": {"net_spin_moment_mu_B": 1, "atoms": [{"atom": "Zn261", "bonds_angstrom": {"O244": 1.897, "O186": 1.972, "O94": 2.011, "O86": 2.171, "O62": 2.293}, "iao_charge": 1.52}, {"atom": "O62", "bonds_angstrom": {"O98": 1.297, "In38": 2.233, "Zn261": 2.293}, "bond_angles_degrees": [107.0, 108.8, 143.4], "iao_charge": -0.25, "iao_charge_in_the_clean_stack": -0.78}, {"atom": "O98", "bonds_angstrom": {"O62": 1.297, "Hf148": 2.313}, "bond_angles_degrees": [110.8], "iao_charge": -0.3, "iao_charge_in_the_clean_stack": -0.99}, {"atom": "Ga14", "bonds_angstrom": {"O188": 1.843, "O185": 1.859, "O236": 1.946, "O124": 2.042, "O121": 2.065}, "iao_charge": 1.09, "iao_charge_in_the_clean_stack": 1.1}, {"atom": "O115", "bonds_angstrom": {"Ga4": 1.842, "Ga30": 1.875, "In34": 2.105}, "bond_angles_degrees": [115.6, 116.1, 126.5], "iao_charge": -0.81, "iao_charge_in_the_clean_stack": -0.78}, {"atom": "Ga31", "bonds_angstrom": {"O207": 1.829, "O233": 1.832, "O238": 1.882, "O75": 1.893}, "bond_angles_degrees": [91.9, 93.7, 107.0, 117.6, 119.2, 129.4], "iao_charge": 1.08, "iao_charge_in_the_clean_stack": 1.08}, {"atom": "Ga35", "bonds_angstrom": {"O238": 1.817, "O234": 1.828, "O103": 1.896, "O134": 1.9}, "bond_angles_degrees": [89.4, 101.6, 106.8, 111.1, 119.0, 122.4], "iao_charge": 1.05, "iao_charge_in_the_clean_stack": 1.01}, {"atom": "In38", "bonds_angstrom": {"O203": 2.081, "O123": 2.127, "O228": 2.131, "O134": 2.178, "O62": 2.233, "O133": 2.271}, "iao_charge": 1.22, "iao_charge_in_the_clean_stack": 1.2}], "new_bonds_angstrom": {"Ga14–O121": 2.07, "Ga31–O238": 1.88, "Ga36–O102": 2.2, "Zn49–O215": 2.14, "O62–O98": 1.3, "O62–Zn261": 2.29, "O86–Zn261": 2.17, "O94–Zn261": 2.01, "O186–Zn261": 1.97, "O244–Zn261": 1.9}, "broken_bonds_angstrom": {"Ga14–O115": 3.04, "Ga31–O62": 4.11, "Ga35–O62": 3.57, "In38–O98": 2.89, "Ga40–O123": 3.07, "Zn44–O134": 2.49, "Zn46–O238": 3.81, "Zn49–O98": 2.62}, "largest_move_of_a_host_atom_angstrom": {"within 5 Å": 2.28, "beyond": 0.88}, "hirshfeld_spins": {"O62": 0.48, "O98": 0.45}, "hyperfine_couplings_MHz": [{"atom": "O62", "isotope": "O-17", "isotropic": -50.6, "principal_values": [-230.0, 36.6, 41.6]}, {"atom": "O98", "isotope": "O-17", "isotropic": -45.4, "principal_values": [-214.2, 37.1, 40.8]}, {"atom": "In38", "isotope": "In-115", "isotropic": -39.3, "principal_values": [-41.2, -39.3, -37.4]}, {"atom": "O74", "isotope": "O-17", "isotropic": -3.5, "principal_values": [-7.4, -1.6, -1.5]}], "localised_orbitals": [{"eV": 2.46, "spin": "down", "filling": 0.0, "share_on_the_near_atoms": 0.91, "largest_shares": {"O62": 0.45, "O98": 0.42}}], "included_correction_for_periodic_images_eV": 0.04, "near_atoms_angstrom": {"Zn261": [0.49, -0.07, -0.1], "O244": [-0.12, 1.35, -1.21], "O86": [-1.22, -1.25, -0.72], "O62": [-0.01, -1.17, 1.84], "O186": [1.91, 0.83, 0.92], "O94": [1.49, -1.74, -0.62], "O238": [-0.75, 2.24, 1.53], "O98": [0.18, -2.45, 1.67], "Hf148": [-0.21, -3.03, -0.53], "O208": [0.95, -0.44, -3.09], "Hf149": [-0.49, 3.19, -0.61], "O189": [2.87, 1.07, -1.55], "Hf157": [-2.69, -0.79, -2.02], "Ga31": [-2.6, 1.98, 1.34], "Zn53": [2.81, -2.19, 0.78], "Hf141": [2.88, -0.95, -2.14], "Ga35": [0.04, 2.14, 3.17], "O207": [-2.61, 2.81, -0.29], "O233": [-3.58, 0.44, 1.52], "O134": [0.67, 0.5, 3.9], "In38": [-0.97, -0.93, 3.85], "O133": [-2.45, -2.08, 2.57], "O203": [-2.55, 0.41, 3.9], "O103": [1.29, 3.48, 3.67], "O228": [-0.2, -2.85, 4.39], "O75": [-3.43, 2.82, 2.82], "O234": [-1.09, 2.72, 4.48], "O123": [-1.35, -1.07, 5.94], "O236": [1.27, 3.6, 6.52], "O124": [3.6, 4.35, 5.87], "Ga14": [2.74, 4.08, 7.7], "O121": [1.61, 2.92, 8.99], "Ga4": [-4.86, -4.05, 7.62], "O185": [4.06, 3.14, 8.6], "O188": [2.05, -5.31, 8.3], "In34": [3.37, -3.99, 9.51], "O115": [4.96, -5.05, 8.61], "Ga30": [-5.47, 4.22, 9.05]}}, "change of HSE06's formation energy in a cell of twice the area, eV": 0.28, "higher_forms_without_the_electronic_search": {"HSE06": [{"eV_higher": 0.1, "net_spin_moment_mu_B": 1, "new_bonds_angstrom": {"Ga14–O121": 2.18, "Ga35–O186": 2.11, "Zn49–O215": 2.16, "Zn53–O98": 2.1, "O62–Zn261": 2.0, "O86–Zn261": 1.96, "O94–O98": 1.47, "O98–Zn261": 2.05, "O244–Zn261": 1.89}, "broken_bonds_angstrom": {"Ga14–O115": 2.89, "In38–O98": 3.69, "Ga40–O123": 2.59, "Zn44–O230": 2.47, "Zn49–O98": 3.56, "Zn53–O94": 2.37, "O67–Hf145": 3.17}}], "r²SCAN": [{"eV_higher": 0.03, "net_spin_moment_mu_B": 1, "new_bonds_angstrom": {"Ga14–O121": 2.07, "Ga31–O238": 1.88, "Ga36–O102": 2.18, "Zn49–O215": 2.15, "O62–O98": 1.32, "O62–Zn261": 2.27, "O86–Zn261": 2.16, "O94–Zn261": 2.02, "O186–Zn261": 1.97, "O244–Zn261": 1.9}, "broken_bonds_angstrom": {"Ga14–O115": 3.03, "Ga31–O62": 4.12, "Ga35–O62": 3.57, "In38–O98": 2.91, "Ga40–O123": 3.12, "Zn46–O238": 3.8, "Zn49–O98": 2.56}}]}}, {"charge": "0", "formation_energy_eV": {"HSE06": 8.38, "HISS": 8.82, "r²SCAN": 8.62}, "in_HSE06": {"net_spin_moment_mu_B": 0, "atoms": [{"atom": "Zn261", "bonds_angstrom": {"O244": 1.884, "O86": 1.966, "O94": 2.017, "O62": 2.089}, "bond_angles_degrees": [88.2, 99.8, 101.8, 106.8, 111.5, 142.8], "iao_charge": 1.52}, {"atom": "Ga13", "bonds_angstrom": {"O102": 1.868, "O110": 1.911, "O206": 1.961, "O222": 1.975, "O107": 2.033}, "iao_charge": 1.03, "iao_charge_in_the_clean_stack": 1.02}, {"atom": "O231", "bonds_angstrom": {"Zn44": 1.956, "In32": 2.136, "In24": 2.164}, "bond_angles_degrees": [100.0, 101.6, 125.0], "iao_charge": -0.98, "iao_charge_in_the_clean_stack": -0.94}, {"atom": "In32", "bonds_angstrom": {"O70": 2.135, "O231": 2.136, "O93": 2.205, "O192": 2.264, "O75": 2.303, "O233": 2.384}, "iao_charge": 1.19, "iao_charge_in_the_clean_stack": 1.19}, {"atom": "O230", "bonds_angstrom": {"O186": 1.447, "Zn50": 2.036, "Hf155": 2.093}, "bond_angles_degrees": [88.0, 103.4, 124.6], "iao_charge": -0.52, "iao_charge_in_the_clean_stack": -1.03}, {"atom": "In38", "bonds_angstrom": {"O98": 2.148, "O134": 2.16, "O203": 2.197, "O133": 2.221, "O62": 2.247, "O228": 2.249}, "iao_charge": 1.18, "iao_charge_in_the_clean_stack": 1.2}, {"atom": "O123", "bonds_angstrom": {"Ga16": 1.803, "Ga22": 1.847, "Ga40": 2.096}, "bond_angles_degrees": [98.5, 117.0, 123.6], "iao_charge": -0.78, "iao_charge_in_the_clean_stack": -0.78}, {"atom": "Zn44", "bonds_angstrom": {"O231": 1.956, "O110": 1.961, "O134": 2.0, "O186": 2.041}, "bond_angles_degrees": [83.5, 93.3, 105.5, 108.4, 128.6, 143.8], "iao_charge": 1.52, "iao_charge_in_the_clean_stack": 1.52}], "new_bonds_angstrom": {"Ga35–O186": 2.13, "O62–Zn261": 2.09, "O86–Zn261": 1.97, "O94–Zn261": 2.02, "O186–O230": 1.45, "O244–Zn261": 1.88}, "broken_bonds_angstrom": {"Ga13–O231": 2.49, "In32–O230": 2.62, "In38–O123": 2.74, "Zn44–O230": 2.65, "O67–Hf145": 3.25}, "largest_move_of_a_host_atom_angstrom": {"within 5 Å": 1.05, "beyond": 0.23}, "included_correction_for_periodic_images_eV": 0.0, "near_atoms_angstrom": {"Zn261": [0.0, 0.0, 0.0], "O244": [0.01, 1.49, -1.16], "O86": [-1.44, -1.19, -0.61], "O94": [1.32, -1.4, -0.59], "O62": [-0.86, 1.69], "O98": [0.13, -2.13, 1.69], "Hf148": [-0.27, -2.9, -0.24], "O186": [1.98, 1.53, 1.65], "O208": [0.91, -0.29, -3.11], "In38": [-0.85, 3.12], "Ga31": [-2.51, 1.73, 1.39], "Hf149": [-0.45, 3.32, -0.58], "Zn53": [2.72, -1.96], "O189": [2.77, 1.34, -1.68], "Hf157": [-2.8, -0.75, -2.01], "Ga35": [0.28, 2.16, 2.78], "Hf141": [2.78, -0.75, -2.07], "O134": [0.81, 0.35, 3.77], "Zn44": [2.6, 0.07, 2.93], "O133": [-2.59, -2.09, 2.49], "Hf155": [3.23, 2.64, -0.21], "O110": [2.83, -1.85, 2.58], "O233": [-3.95, 0.55, 1.75], "O230": [3.07, 2.45, 1.87], "O203": [-2.57, 0.23, 3.95], "O228": [-0.17, -2.66, 4.29], "O75": [-3.23, 2.78, 2.79], "O231": [4.52, 0.36, 3.17], "O192": [5.27, 2.01, 0.43], "Ga40": [0.95, 0.23, 5.61], "O107": [-5.18, -1.7, 1.83], "Zn50": [2.85, 4.38, 2.5], "O123": [-0.92, 5.85], "Ga13": [4.55, -2.12, 3.36], "In32": [-5.45, 2.16, 2.67], "O206": [3.8, -1.54, 5.08], "Ga22": [-0.94, -2.52, 6.04], "O222": [-4.78, -1.84, 4.38], "O102": [4.52, -3.99, 3.4], "In24": [4.64, 0.38, 5.33], "O70": [4.9, 4.12, 3.22], "Ga16": [-1.61, 0.45, 7.07], "O93": [-5.08, 2.03, 4.84]}}, "change of HSE06's formation energy in a cell of twice the area, eV": 0.05, "higher_forms_without_the_electronic_search": {"HSE06": [{"eV_higher": 0.12, "net_spin_moment_mu_B": 0, "new_bonds_angstrom": {"Ga35–O230": 2.06, "O62–Zn261": 2.15, "O86–Zn261": 2.04, "O94–Zn261": 2.03, "O186–O230": 1.47, "O244–Zn261": 1.9}, "broken_bonds_angstrom": {"Ga13–O231": 2.63, "In32–O230": 3.64, "In38–O123": 2.78, "Zn50–O230": 2.57}}], "r²SCAN": [{"eV_higher": 0.07, "net_spin_moment_mu_B": 0, "new_bonds_angstrom": {"Ga35–O230": 2.07, "O62–Zn261": 2.14, "O86–Zn261": 2.04, "O94–Zn261": 2.03, "O186–O230": 1.51, "O244–Zn261": 1.9}, "broken_bonds_angstrom": {"Ga13–O231": 2.62, "In32–O230": 3.63, "In38–O123": 2.75, "Zn50–O230": 2.57}}, {"eV_higher": 0.52, "net_spin_moment_mu_B": 2, "new_bonds_angstrom": {"O62–Zn261": 2.18, "O86–Zn261": 2.09, "O94–Zn261": 2.06, "O186–Zn261": 2.04, "O244–Zn261": 1.91}}, {"eV_higher": 0.94, "net_spin_moment_mu_B": 0, "new_bonds_angstrom": {"O62–Zn261": 2.25, "O86–Zn261": 2.02, "O94–Zn261": 2.04, "O186–Zn261": 1.97, "O244–Zn261": 1.91}}, {"eV_higher": 1.24, "net_spin_moment_mu_B": 0, "new_bonds_angstrom": {"Ga14–O121": 2.1, "Ga31–O238": 1.89, "Ga36–O102": 2.19, "O62–O98": 1.49, "O62–Zn261": 2.15, "O86–Zn261": 2.19, "O94–Zn261": 2.04, "O186–Zn261": 1.96, "O244–Zn261": 1.94}, "broken_bonds_angstrom": {"Ga14–O115": 3.03, "Ga31–O62": 4.24, "Ga35–O62": 3.6, "In38–O98": 2.95, "Ga40–O123": 3.03, "Zn46–O238": 3.88}}]}}, {"charge": "−1", "formation_energy_eV": {"HSE06": 10.44, "HISS": 11.53, "r²SCAN": 9.4}, "in_HSE06": {"net_spin_moment_mu_B": 1, "atoms": [{"atom": "Zn261", "bonds_angstrom": {"O244": 1.911, "O94": 2.047, "O86": 2.063, "O62": 2.176, "O186": 2.191}, "iao_charge": 1.54}, {"atom": "O186", "bonds_angstrom": {"Zn44": 1.98, "Hf155": 2.146, "Zn261": 2.191}, "bond_angles_degrees": [116.9, 117.4, 124.9], "iao_charge": -0.82, "iao_charge_in_the_clean_stack": -0.92}, {"atom": "O230", "bonds_angstrom": {"Zn50": 1.992, "Hf155": 2.117, "Zn44": 2.275, "In32": 2.29}, "bond_angles_degrees": [95.3, 100.4, 102.2, 106.8, 107.2, 141.6], "iao_charge_in_the_clean_stack": -1.03}], "new_bonds_angstrom": {"O62–Zn261": 2.18, "O86–Zn261": 2.06, "O94–Zn261": 2.05, "O186–Zn261": 2.19, "O244–Zn261": 1.91}, "largest_move_of_a_host_atom_angstrom": {"within 5 Å": 0.31, "beyond": 0.12}, "hirshfeld_spins": {"O186": 0.53, "O230": 0.33}, "hyperfine_couplings_MHz": [{"atom": "O186", "isotope": "O-17", "isotropic": -48.8, "principal_values": [-233.0, 43.0, 43.4]}, {"atom": "O230", "isotope": "O-17", "isotropic": -71.5, "principal_values": [-190.0, -12.5, -11.9]}, {"atom": "Zn261", "isotope": "Zn-67", "isotropic": -14.5, "principal_values": [-18.9, -17.2, -7.3]}, {"atom": "O70", "isotope": "O-17", "isotropic": -9.0, "principal_values": [-18.9, -4.1, -4.0]}], "localised_orbitals": [{"eV": 2.55, "spin": "down", "filling": 0.0, "share_on_the_near_atoms": 0.58, "largest_shares": {"O186": 0.45, "O230": 0.28}}], "included_correction_for_periodic_images_eV": 0.07, "near_atoms_angstrom": {"Zn261": [0.21, 0.01, 0.09], "O244": [-0.03, 1.44, -1.16], "O86": [-1.33, -1.16, -0.62], "O94": [1.4, -1.49, -0.62], "O62": [-0.9, 0.89, 1.74], "O186": [1.97, 1.0, 0.95], "O98": [0.16, -2.11, 1.67], "Hf148": [-0.23, -2.9, -0.25], "O208": [0.93, -0.35, -3.13], "In38": [-0.83, -0.85, 3.1], "Hf149": [-0.43, 3.28, -0.56], "Ga31": [-2.54, 1.75, 1.4], "Hf157": [-2.72, -0.77, -1.98], "O189": [2.81, 1.22, -1.65], "Zn53": [2.77, -2.02], "Ga35": [0.14, 2.16, 2.88], "Hf141": [2.82, -0.83, -2.11], "Zn44": [2.66, 0.26, 2.65], "Hf155": [3.16, 2.47, -0.05], "O230": [3.24, 2.38, 2.07], "Zn50": [2.86, 4.28, 2.52], "In32": [5.44, 2.17, 2.66]}}, "change of HSE06's formation energy in a cell of twice the area, eV": -0.04}, {"charge": "−2", "formation_energy_eV": {"HSE06": 11.78, "HISS": 13.34, "r²SCAN": 10.06}, "in_HSE06": {"net_spin_moment_mu_B": 0, "atoms": [{"atom": "Zn261", "bonds_angstrom": {"O244": 1.93, "O186": 2.032, "O94": 2.076, "O86": 2.129, "O62": 2.195}, "iao_charge": 1.53}, {"atom": "Ga6", "bonds_angstrom": {"O234": 1.851, "O203": 1.885, "O118": 1.894, "O75": 1.949, "O240": 2.251}, "iao_charge": 1.07, "iao_charge_in_the_clean_stack": 1.07}, {"atom": "O93", "bonds_angstrom": {"In24": 2.115, "In37": 2.172, "In32": 2.183}, "bond_angles_degrees": [98.5, 101.1, 137.6], "iao_charge": -0.88, "iao_charge_in_the_clean_stack": -0.83}, {"atom": "In38", "bonds_angstrom": {"O98": 2.15, "O134": 2.167, "O133": 2.184, "O62": 2.198, "O203": 2.225, "O228": 2.281}, "iao_charge": 1.18, "iao_charge_in_the_clean_stack": 1.2}, {"atom": "O123", "bonds_angstrom": {"Ga16": 1.799, "Ga22": 1.846, "Ga40": 2.094}, "bond_angles_degrees": [100.7, 117.0, 124.0], "iao_charge": -0.78, "iao_charge_in_the_clean_stack": -0.78}], "new_bonds_angstrom": {"Ga35–O186": 2.14, "O62–Zn261": 2.2, "O86–Zn261": 2.13, "O94–Zn261": 2.08, "O186–Zn261": 2.03, "O244–Zn261": 1.93}, "broken_bonds_angstrom": {"Ga6–O93": 2.73, "In38–O123": 2.79}, "largest_move_of_a_host_atom_angstrom": {"within 5 Å": 0.53, "beyond": 0.32}, "included_correction_for_periodic_images_eV": 0.26, "near_atoms_angstrom": {"Zn261": [0.26, 0.06, 0.1], "O86": [-1.31, -1.17, -0.62], "O244": [-0.12, 1.44, -1.2], "O94": [1.4, -1.51, -0.62], "O62": [-1.0, 1.71], "O186": [1.59, 1.18, 1.15], "O98": [0.16, -2.19, 1.67], "Hf148": [-0.21, -2.91, -0.25], "O208": [0.92, -0.35, -3.12], "In38": [-0.82, -0.86, 3.06], "Ga35": [0.32, 2.05, 2.63], "Hf149": [-0.43, 3.28, -0.57], "O189": [2.73, 1.22, -1.61], "Ga31": [-2.57, 1.79, 1.39], "Hf157": [-2.7, -0.77, -1.97], "Zn53": [2.78, -2.05, 0.69], "Hf141": [2.8, -0.82, -2.07], "O134": [0.86, 0.34, 3.69], "O133": [-2.54, -2.07, 2.47], "O203": [-2.54, 0.21, 3.97], "O234": [-0.8, 2.51, 4.19], "O228": [-0.15, -2.66, 4.29], "O75": [-3.25, 2.79, 2.85], "Ga6": [-2.56, 2.02, 4.5], "Ga40": [0.96, 0.21, 5.53], "O123": [-0.9, 5.84], "In32": [5.49, 2.17, 2.74], "Ga22": [-0.93, -2.52, 6.02], "In24": [4.56, 0.37, 5.37], "O118": [-2.72, 1.72, 6.36], "O240": [-3.14, 4.15, 4.94], "Ga16": [-1.62, 0.45, 7.04], "O93": [-5.25, 2.05, 4.9], "In37": [-5.25, 4.18, 5.34]}}, "change of HSE06's formation energy in a cell of twice the area, eV": -0.11, "higher_forms_without_the_electronic_search": {"r²SCAN": [{"eV_higher": 0.81, "net_spin_moment_mu_B": 0, "new_bonds_angstrom": {"O62–Zn261": 2.16, "O86–Zn261": 1.96, "O94–Zn261": 2.05, "Hf152–O186": 2.12, "O244–Zn261": 1.9}}]}}], "to_add_to_HSE06's_formation_energies_eV": {"with Hf from amorphous HfO₂ that is in equilibrium with the element O": -10.39}, "charges_tried_and_not_held": {"r²SCAN": {"+4": "a hole lay in the stack's own filled states, wholly or in part", "+3": "a hole lay in the stack's own filled states, wholly or in part"}}, "agreement_of_the_functionals": {"formation_energies_of_one_sign": "5 of 5"}, "run_times": ["r²SCAN relaxation in our DFT code, 7 runs (260 atoms): 227 to 630 s each on 16 vCPUs (AMD EPYC, AMD EPYC 9755, Intel Xeon).", "search of the defect's forms with the learned potential PET-MAD, 2 runs (260 atoms): 265 to 318 s each on 16 vCPUs (AMD EPYC).", "r²SCAN single point with a search for lower states in our DFT code (260 atoms): 201 s on 32 vCPUs (AMD EPYC).", "r²SCAN rough single points on the proposed forms in our DFT code, 3 runs (260 atoms): 202 to 478 s each on 16 vCPUs (AMD EPYC, AMD EPYC 9755, Intel Xeon).", "r²SCAN relaxation in our DFT code, 22 runs (260 atoms): 16 to 61 s each on one H100.", "relaxations with a learned potential, and not DFT, 8 runs (260 atoms): 4 to 17 s each on one shared H100.", "r²SCAN single point with a search for lower states in our DFT code, 6 runs (260 atoms): 18 to 29 s each on one H100.", "HSE06 relaxation in our DFT code (260 atoms): 405 s on 32 vCPUs (AMD EPYC).", "HSE06 single point with a search for lower states in our DFT code (260 atoms): 1,134 s on 32 vCPUs (AMD EPYC).", "HSE06 relaxation in our DFT code, 12 runs (260 to 520 atoms): 23 to 174 s each on one H100.", "HSE06 single point with a search for lower states in our DFT code, 9 runs (260 atoms): 62 to 407 s each on one H100.", "HISS single point with a search for lower states in our DFT code, 5 runs (260 atoms): 78 to 90 s each on one H100.", "HISS single point with a search for lower states in our DFT code (260 atoms): 1,857 s on 32 vCPUs (Intel Xeon).", "TASK single point with a search for lower states in our DFT code, 5 runs (260 atoms): 19 s each on one H100.", "TASK single point with a search for lower states in our DFT code (260 atoms): 219 s on 32 vCPUs (AMD EPYC).", "HSE06 relaxation in our DFT code (520 atoms): 54 s on one H200."]}